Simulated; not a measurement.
{"film": "amorphous In–Ga oxide (In:Ga = 1:5)", "defect": "one added H", "method": "Plane-wave PAW DFT in VASP 6.6.1, with the potentials In_d, Ga_d_GW, Zn, O and H, at 450 eV, in a periodic amorphous cell of about 72 metal atoms, made self-consistent at the one k-point (¼, ¼, ¼). Each run begins with a rough one in PBEsol, which in a charged cell gives a BRMIX warning, as it starts from neutral atoms. Every run is a single point at a structure that r²SCAN relaxed in our DFT code, in a cell that a learned potential had quenched. A defect's structure is a minimum from a search about one site. It needn't be the lowest there, nor its charge the stable one. The cell has one defect for about 100 O, and a uniform background cancels any charge. Its O are matched to the perfect film's by the least movement, which also names any vacant site, and a distance from the defect is from the nearest of that site and its H. r²SCAN and LAK are meta-GGAs, and HSE06 is a screened hybrid. A quadrupole coupling, as NMR sees it, is C_Q = eQV_zz/h, where V_zz is the largest principal value in size of the electric field gradient at the nucleus, with the atoms at rest and no spin. η is that tensor's asymmetry, from 0 to 1, and near 1 the sign of C_Q means little. Q is 2.85783 for ²H, −25.58 for ¹⁷O, 772 for ¹¹⁵In, 107 for ⁷¹Ga and 122 for ⁶⁷Zn, in mb (Pyykkö, Mol. Phys. 116, 1328, 2018), the last good to 8%. The cores are frozen, so their polarisation is left out. The atoms described are any H, any hydroxyl's O, the nearest metal to any H on metal and, where electrons are trapped, the nearby metal or pair of metals whose spheres gain most s electrons in r²SCAN. Beside an H, those must also match the metals that hold the electrons in our DFT code. If that leaves no O or no metal, the most changed one is added, which is that within 4 Å whose 1s level the defect moves most, up or down. In, Ga and Zn count as bonded to O within 2.65, 2.35 and 2.5 Å, and to H within 2.45, 2.2 and 2.25, and H to O within 1.3.", "film's_making": "The film is modelled by 8 cubic, periodic and stoichiometric cells of 180 atoms, with no surface and no hydrogen of their own. A learned potential cooled each from a melt, at 10 K/ps from 1,900 to 700 K, at no pressure. r²SCAN relaxed the cells to zero pressure, though a cube keeps a shear stress of about 1 GPa, and aged them: it put a vacancy (neutral, and +2) or a proton at each O, or a hydride beside each metal atom, relaxed, undid that and relaxed again, and kept any form that was over 0.04 eV lower with no O–O or metal–metal bond. A wider search can still find lower ones. A sputtered or ALD film isn't made so, and its structure may differ.", "known_errors": "Against PySCF's r²SCAN with all electrons in 11 small molecules, the gradients at In, Ga and Zn were on average 10 to 12% too small with the usual potentials, and 2 to 4% with semicore ones, which free the next s and p shells. With either they were about 4% too small at O, and 3% too large at H. In four cells of amorphous InGaZnO₄, semicore potentials raised In's by 10%, Ga's by 9% and Zn's by 4%. No value here is corrected for that. In five defects' cells with the usual potentials, a cutoff of 600 eV or four k-points moved an element's in r²SCAN by under 1% on average. No larger cell was tried, and no second code has repeated a film.", "lab_check": "Against seven measured couplings of Zn, Ga and O in crystalline oxides and hydroxides, r²SCAN's median miss was 20%, which misses our bar of 15%, LAK's 20% and HSE06's 18%. r²SCAN's were 20 to 26% too small at three Ga, 43% at the one Zn, and up to 17% too large at three O. With semicore potentials, which we tried afterwards, its median miss was 18%. We found none at In or H, or in a film.", "series": "Quadrupole couplings: added H atoms in amorphous In–Ga oxide (In:Ga = 1:5)", "cell": {"name": "cell 6, site 141", "atoms_with_no_defect": "In12 Ga60 O108", "side_Å": 13.13, "film's_density_g/cm³": 5.5}, "charge": "−1", "hydrogen_is": "H on metal", "atoms_within_4_Å_of_the_defect_or_described_below,_by_their_numbers_in_this_cell,_xyz_in_Å": "H 180: 0.00 0.00 0.00; In 4: 0.01 -1.12 -1.36; Ga 20: -1.51 -1.33 1.42; O 89: 2.05 0.52 1.48; O 153: -1.12 2.01 -1.23; O 157: -1.53 -2.09 -0.36; Ga 69: 0.95 -0.65 2.43; O 160: 0.44 -2.18 1.53; O 172: 2.13 -0.59 -1.58; O 126: -0.78 -0.22 2.76; Ga 65: 2.91 -0.22 0.01; O 141: -2.80 0.08 0.82; Ga 14: -2.44 1.78 0.24; O 122: -0.86 -0.25 -3.16; O 96: -1.23 2.94 1.12; Ga 37: -0.99 1.57 -3.00; Ga 29: 2.25 2.34 1.93; In 3: -0.18 3.76 -0.50; O 86: 0.45 -2.51 -2.86; O 148: 1.75 3.42 0.49", "about_this_form": ["This form came from a search for H on metal, which usually isn't the lowest at this charge: in r²SCAN a hydroxyl beside a metal–metal bond is often lower."], "nuclei": [{"nucleus": "²H of atom 180", "is": "an H on metal", "neighbours_(and_how_many_O_each_metal_has)": "In at 1.76 Å (4 O); nearest O at 2.58 and 2.61 Å", "C_Q_MHz": {"r²SCAN": 0.051, "LAK": 0.053, "HSE06": 0.051}, "η": {"r²SCAN": 0.13, "LAK": 0.12, "HSE06": 0.13}}, {"nucleus": "¹⁷O of atom 122", "is": "the most changed O within 4 Å", "neighbours_(and_how_many_O_each_metal_has)": "Ga at 1.83 Å (4 O), Ga at 1.89 Å (4 O), In at 2.18 Å (4 O)", "from_the_defect_Å": 3.29, "in_the_perfect_film": "Ga at 1.78 Å (4 O), Ga at 1.78 Å (4 O)", "moved_from_there_Å": 0.3, "in_the_perfect_film_in_r²SCAN": {"C_Q_MHz": -5.76, "η": 0.6}, "C_Q_MHz": {"r²SCAN": 4.8, "LAK": 4.46, "HSE06": 4.96}, "η": {"r²SCAN": 0.78, "LAK": 0.8, "HSE06": 0.77}}, {"nucleus": "¹¹⁵In of atom 4", "is": "the nearest metal to an H on metal", "neighbours": "O at 2.08, 2.10, 2.18 and 2.20 Å; H at 1.76 Å; nearest metal Ga at 2.98 Å", "from_the_defect_Å": 1.76, "in_the_perfect_film": "O at 2.07, 2.09, 2.10, 2.18 and 2.29 Å; nearest metal Ga at 3.24 Å", "moved_from_there_Å": 1.54, "in_the_perfect_film_in_r²SCAN": {"C_Q_MHz": -282, "η": 0.81}, "C_Q_MHz": {"r²SCAN": 411, "LAK": 404, "HSE06": 428}, "η": {"r²SCAN": 0.96, "LAK": 0.97, "HSE06": 0.98}}], "other_atoms_within_4_Å": {"columns": "the atom (and its neighbours), its distance from the defect in Å, C_Q in MHz in the perfect film in r²SCAN, the same here in r²SCAN, LAK and HSE06, and η here in r²SCAN", "rows": ["Ga 20 (5 O, was 4 O) 2.46 -20.3 -20.9 -21.0 -21.7 0.20", "O 89 (Ga3) 2.58 5.98 6.39 6.02 6.59 0.04", "O 153 (InGa2) 2.61 5.14 5.80 5.50 5.96 0.48", "O 157 (InGa2) 2.62 5.99 5.44 4.97 5.69 0.61", "Ga 69 (4 O) 2.69 -16.0 -10.0 -10.1 -10.5 0.83", "O 160 (InGa2, was In2Ga) 2.70 6.18 3.47 3.16 3.60 0.51", "O 172 (InGa2) 2.72 5.46 5.00 4.56 5.23 0.90", "O 126 (InGa2, was Ga2) 2.88 -4.86 -4.11 -3.93 -4.18 0.93", "Ga 65 (4 O) 2.91 -6.9 10.8 10.8 11.2 0.59", "O 141 (InGa2) 2.92 5.84 6.57 6.14 6.81 0.31", "Ga 14 (5 O) 3.03 -14.4 -17.1 -17.3 -17.9 0.76", "O 96 (InGa2) 3.38 5.26 5.23 4.84 5.46 0.75", "Ga 37 (4 O) 3.53 -17.2 12.9 12.8 13.2 0.24", "Ga 29 (4 O) 3.77 -16.1 -15.5 -15.5 -16.3 0.54", "In 3 (5 O) 3.80 293 300 298 314 0.39", "O 86 (In2Ga) 3.84 4.80 5.20 4.83 5.46 0.37", "O 148 (InGa2) 3.88 5.49 5.46 5.09 5.72 0.33"]}, "run_times": ["r²SCAN ground state, with core levels and field gradients, in VASP, 2 runs (180 to 181 atoms): 624 to 748 s each on 16 vCPUs (AMD EPYC, Intel Xeon).", "LAK ground state, with core levels and field gradients, in VASP (181 atoms): 958 s on 16 vCPUs (AMD EPYC).", "HSE06 ground state, with core levels and field gradients, in VASP (181 atoms): 5,286 s on 16 vCPUs (AMD EPYC)."]}